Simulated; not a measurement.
{"formula": "Zn3WN4", "space_group": "Pmn2_1", "property": "point defect", "of": {"defect": "O on N's site", "site": ["N", "2a", 0, 0.8292, 0.1498]}, "method": {"name": "r²SCAN supercell at one k-point, searched from several starting structures in PBEsol, corrected for its size, and set against HSE06's band edges", "program": "VASP 6.6.1, with our DFT code for the band edges and the permittivity, and pydefect 0.10.1 for the correction", "known_error": "Twenty donors' levels were 0.15 eV from measured ones on average, but the seven deeper than 0.1 eV were 0.4 off and the worst 1.4; formation energies were 0.5 eV off for Schottky and Frenkel pairs, nearly all in halides, and a like calculation of neutral oxygen vacancies was 0.8 eV off."}, "notes": ["The remaining notes are on the crystal's structure and ground state.", "The gap in r²SCAN is typically 20 to 30% too narrow, by our tests."], "caution": "Some of these results are doubtful; see the notes after them.", "values": {"host_band_gap_eV": 3.84, "stable_charges": [1, 0, -1], "transition_levels": [{"charges": "+1/0", "above_valence_band_eV": 3.1, "below_conduction_band_eV": 0.74, "kind": "electron localised at the defect"}, {"charges": "0/-1", "above_valence_band_eV": null, "below_conduction_band_eV": null}], "formation_energy_with_fermi_level_at_valence_band_top_eV": {"+1": -1.76, "0": 1.34, "-1": 4.97}, "formation_energy_with_fermi_level_in_mid_gap_eV": 0.17, "growth_for_these_energies": {"chemical_potentials_from_elements_at_0_K_eV": {"O": -3.27, "N": -0.78}, "in_equilibrium_with": ["elemental Zn", "solid W₂N₃ from the Materials Project", "solid ZnO from the Materials Project"]}, "unpaired_electrons": {"+1": 0, "0": 1, "-1": 0}, "capture_of_a_carrier": {"charge_before": 0, "captures": "hole", "zero_phonon_line_eV": 3.1, "relaxation_energy_eV": 0.51, "mean_phonon_energy_meV": 82, "huang_rhys_factor": 6.2, "classical_barrier_to_nonradiative_capture_eV": 3.28, "emission_peak_if_radiative_eV": 2.59, "emission_width_at_300_K_eV": 0.5}}, "structure": {"cell": {"a": 6.514, "b": 5.634, "c": 5.309}, "sites": [["Zn", "2a", 0, 0.1676, 0], ["Zn", "4b", 0.2487, 0.3324, 0.4993], ["W", "2a", 0, 0.83, 0.5], ["N", "2a", 0, 0.1433, 0.6163], ["N", "2a", 0, 0.8292, 0.1498], ["N", "4b", 0.2366, 0.6735, 0.6159]], "relaxed_in": "r²SCAN", "starting_structure": "a calculated one from the Materials Project"}, "ground_state": {"method": "r²SCAN", "program": "our DFT code", "energy_above_hull_meV_per_atom": 0, "magnetic_order": "none"}, "notes_on_the_results": {"notes": ["Charges from +1 to −1 were calculated, in a supercell of 64 atoms whose images lie 10.1 Å apart. There, at one mean-value k-point, away from Γ, VASP relaxed 14 defect structures with PBEsol, and then, with r²SCAN, the best at each charge that the defect held. A relaxation stops, often at its first step in the second functional, once it is predicted to gain under 4 meV more in the first or 8 meV in the second, and that gain is counted. One that runs out of steps may have up to 50 meV left. The size correction (after Kumagai and Oba) uses a static permittivity of 11.4 to 13.6 by axis. Of three sites it is on the one that is lowest at a charge of +1, by 0.02 and 0.06 eV in PBEsol. Its other charges were started only there, and on another site its levels may differ.", "Aligned by the mean electrostatic potential, HSE06's valence-band top lies 0.57 eV below r²SCAN's, and its conduction-band bottom 0.25 eV above r²SCAN's, whose gap is 3.02 eV with the supercell's settings. These values leave out spin–orbit coupling, which hardly changes the ground state's gap. Unless it is said below, a deep level stays put while those edges move, so its depth changes by that edge's shift.", "At the level (+1/0) the electron is localised on a single W (one with 3 N and 1 O neighbours). Its energy is taken from the orbital that it fills, in the distorted cell with that orbital empty, since r²SCAN would spread it out, and moves with the conduction-band bottom from r²SCAN to HSE06. The level (0/−1) isn't settled, since if the localised electron comes out too deep, it comes out too near the conduction band. The crossing (+1/−1) doesn't depend on that, and lies 3.36 eV above the valence-band top.", "At a charge of +1, it has 1 W at 1.88 Å and 3 Zn at 2.15 to 2.21 Å, where N had 1 W at 1.86 Å and 3 Zn at 2.04 to 2.07 Å. At a charge of −1, it has 1 W at 1.95 Å and 2 Zn at 1.97 Å, where N had 1 W at 1.86 Å and 3 Zn at 2.04 to 2.07 Å (of which 1 Zn is now 2.72 Å away), and lies 0.9 Å off the site. At a charge of 0 the defect has the localised electron. 59% of its orbital is on one W. The W's 3 bonds to N, of 1.86 Å, lengthen by 0.04 Å, and its bond to O, of 1.88 Å, lengthens by 0.07 Å.", "By these energies the crystal can't form from N₂ at 1000 K and 1 bar (−1.03 eV for N), so the growth that needs the least of that gas is taken, whether or not it is the best.", "At a charge of 0 the defect can capture a hole from the valence-band top, which frees 3.10 eV. The atoms then move, by 1.6 amu^½ Å in mass-weighted distance, and give 0.51 eV to phonons, so the emission peaks at 2.59 eV. Of that relaxation, 0.15 eV is the correction for the cell's size, mostly for the ions' polarisation beyond it. The motion and its forces are only those within the cell. By the forces that set off that motion, the phonons' mean energy is 82 meV, and so the Huang–Rhys factor is 6.2. That makes the band 0.48 eV wide at half its height in the cold, and 0.50 eV at 300 K. The two states' parabolas cross 3.3 eV up, which is the classical barrier to capture without light. Any error in HSE06's gap passes into these energies. Stiff modes rule the phonons' mean energy, so the Huang–Rhys factor is a lower bound. In our tests in GaN, this method's emission peaks were 0.15 to 0.9 eV too low.", "These numbers aren't settled, and are only for information. Counted from the valence-band top, the runs put the level (0/−1) at 3.63 eV.", "With the Fermi level less than 1.76 eV above the valence-band top its energy is below zero, so it would form until it had pushed the Fermi level back.", "The charge 0 is stable by only 0.26 eV, which is within this method's error, so it may not be stable at all. Only the nearest neighbours are listed, so longer bonds may be left out. HSE06 often makes so wide a gap too narrow, by a few tenths of an eV or, in the widest, by over 2 eV, so levels may lie further from one edge or both than is given, and one just inside the true gap may be missed. The edges' error also passes into the formation energies of charged states, and of those with a shallow or localised carrier."]}, "run_times": {"this_property": ["Our DFT code, r²SCAN single point (16 atoms, 48 k-points): 11 s on 4 vCPUs (AMD EPYC).", "Our DFT code, HSE06 single point with band energies (16 atoms, 54 k-points, bands at 6 k-points): 1.8 min on 16 vCPUs (AMD EPYC).", "Our DFT code, r²SCAN single point with band energies (16 atoms, 108 k-points, bands at 4 k-points): 21 s on 4 vCPUs (AMD EPYC).", "Our DFT code, r²SCAN DFPT Γ-point phonons, permittivity and Born charges with their ground state (16 atoms, 48 k-points, further k-points of its own for the field's response): 45 s on 16 vCPUs (AMD EPYC).", "pydefect, finite-size charge corrections, 18 runs: 2 to 3 s each on 4 vCPUs, summing to 47 s.", "Its runs, timed or not, include those on the perfect crystal, and any on an element, but not those behind its hull of competing phases."]}}